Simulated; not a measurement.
{"material": "amorphous Al₇₇Hf₁₄La₉ oxide", "family": "amorphous high-κ oxides", "design": {"base": "Al", "second": "La", "second_percent": 9, "third": "Hf", "third_percent": 14, "fourth": null, "fourth_percent": 0, "nitrogen": 0}, "nominal_atomic_percent": {"Al": 29.96, "Hf": 5.45, "La": 3.5, "O": 61.09}, "method": "One cell of this glass, which learned potentials quenched from the melt and DFT then relaxed. One cell's values scatter about the glass's. Springs kept the hot anions from pairing. So fast a quench leaves more disorder than a real glass has, and the composition may really crystallise or unmix. VASP then calculated the cells in r²SCAN+rVV10 at one k-point, without spin. A cell counts as relaxed if no force is over 0.15 eV/Å. A learned potential proposes how the ions follow a strain or a field, and directions in which it slides are pinned. That can leave one cell's modulus a fifth too high. The moduli are Voigt's averages, an upper bound. Neighbours are counted within 1.32 times the cation's usual distance to its three nearest anions, and their means are over the cations. The mean bond length averages each kind of bond's median. The formation energy is from the elements' crystals and molecules, whose runs had their own cutoff and k-meshes, with no correction. The electrons' responses are plain r²SCAN's. The spectrum is of independent electrons on a finer mesh, with the empty bands raised by HSE06's shift. Tauc's line is fitted where α is 30,000 to 200,000 per cm, and no gap is given where it ends well below the cells' lowest transitions. The index is at 633 nm, from ε∞ in a finite field, with that spectrum's dispersion.", "check_against_measurements": {"summary": "Against measurements on dense films and bulk glasses of oxides and oxynitrides, this method's mean error, and its root-mean-square error in a change, were: density 1% low and 5% (45 cases); Young's modulus 18% low and 21% (29 cases); index 1% high and 3% (34 cases); dielectric constant κ 3% low and 37% (76 cases); Tauc gap 13% low and 23% (31 cases, and 1 with no value). Over amorphous materials of all sorts, they were 1% high and 2% for 50 bond lengths, and 1% high and 13% for 53 coordination numbers. No formation energy or thermal conductivity was compared.", "properties": {"density": {"bar": "met", "least_change_taken_as_resolved": "12%"}, "Young's modulus": {"bar": "missed, with an error in a change of 21% (23% among films), against a bar of 11% and 64% for predicting no change", "least_change_taken_as_resolved": "26%"}, "refractive index": {"bar": "missed, with an error in a change of 4.1% among films, against a bar of 3.5% and 19% for predicting no change", "least_change_taken_as_resolved": "7%"}, "dielectric constant κ": {"bar": "missed, with an error in a change of 37% (45% among films), against a bar of 15% and 90% for predicting no change", "least_change_taken_as_resolved": "57%"}, "Tauc gap": {"bar": "missed, with an error in a change of 23%, against a bar of 9% and 39% for predicting no change", "least_change_taken_as_resolved": "26%"}, "mean bond length": {"bar": "missed, with an error in a change of 2.7% among films, against a bar of 2% and 22% for predicting no change", "least_change_taken_as_resolved": "4%"}, "mean coordination number": {"bar": "missed, with an error in a change of 13% (15% among films), against a bar of 10% and 69% for predicting no change", "least_change_taken_as_resolved": "17%"}}}, "atoms_in_the_cell": {"Al": 30, "Hf": 5, "La": 4, "O": 61}, "density_g_per_cm3": 4.524, "youngs_modulus_gpa": 141.417, "mean_coordination": 5.0, "mean_bond_length_angstrom": 1.945, "formation_energy_ev_per_atom": -3.367, "bulk_modulus_gpa": 123.757, "shear_modulus_gpa": 53.995, "failures": [], "structure_from_the_learned_potential": {"cubic_cell_side_angstrom": 10.597, "positions_angstrom": {"Al": [[9.071, 5.628, 7.25], [9.158, 10.469, 7.805], [1.17, 7.37, 1.123], [7.744, 7.857, 6.233], [10.137, 7.144, 4.051], [6.423, 6.442, 3.745], [4.472, 7.344, 1.534], [2.965, 5.691, 6.79], [4.538, 5.585, 9.471], [2.614, 3.172, 9.049], [6.77, 2.219, 5.725], [0.155, 4.101, 4.73], [2.747, 0.245, 7.159], [6.02, 5.171, 6.686], [4.069, 5.434, 4.269], [3.136, 4.947, 1.237], [0.064, 4.615, 2.141], [2.64, 8.167, 8.977], [6.44, 4.86, 0.819], [10.572, 10.313, 1.85], [10.068, 8.018, 9.539], [2.854, 2.891, 6.409], [8.347, 0.905, 10.472], [4.461, 0.817, 4.37], [3.597, 0.341, 10.088], [2.944, 0.063, 2.251], [8.654, 6.702, 1.315], [8.803, 3.987, 10.08], [4.895, 2.947, 2.822], [5.765, 10.036, 6.42]], "Hf": [[0.157, 3.134, 7.561], [2.793, 8.613, 5.225], [5.944, 2.448, 8.661], [0.919, 2.298, 0.706], [0.157, 8.253, 6.759]], "La": [[8.106, 2.337, 2.656], [7.276, 9.417, 2.939], [6.304, 9.046, 9.768], [10.438, 0.826, 4.985]], "O": [[10.044, 0.766, 0.462], [5.896, 8.359, 1.308], [4.04, 9.567, 6.546], [3.51, 9.845, 0.847], [4.571, 5.677, 7.626], [1.198, 7.76, 10.002], [3.191, 6.666, 5.247], [7.845, 2.493, 9.881], [4.039, 1.411, 2.701], [7.377, 0.458, 1.238], [4.134, 7.43, 9.587], [1.957, 1.801, 7.702], [9.308, 4.338, 8.474], [9.011, 7.681, 2.839], [9.757, 1.422, 7.28], [3.298, 9.878, 3.792], [10.198, 3.219, 3.333], [8.032, 10.5, 9.103], [2.726, 6.695, 1.548], [9.718, 3.522, 0.952], [6.994, 7.789, 4.668], [7.281, 5.814, 2.341], [4.769, 6.868, 3.231], [6.654, 8.807, 7.274], [1.629, 3.992, 1.59], [0.812, 8.839, 1.909], [10.412, 9.411, 8.487], [4.914, 5.776, 0.759], [3.869, 4.363, 2.819], [1.977, 4.363, 7.581], [9.878, 6.957, 8.134], [5.789, 5.292, 4.923], [1.103, 2.861, 5.562], [3.454, 1.324, 5.741], [9.054, 9.475, 6.3], [6.271, 1.055, 6.99], [10.433, 6.152, 1.235], [3.136, 4.602, 10.06], [4.106, 2.878, 8.037], [3.425, 4.315, 5.539], [6.617, 3.529, 6.931], [1.352, 0.843, 2.194], [7.999, 5.405, 0.117], [5.646, 2.374, 4.331], [2.74, 1.85, 10.432], [5.243, 0.709, 9.575], [6.179, 3.351, 1.722], [8.278, 1.913, 4.912], [2.097, 7.417, 7.379], [9.871, 4.485, 6.16], [7.408, 6.212, 7.053], [2.857, 9.965, 8.788], [0.767, 3.095, 9.503], [9.378, 7.023, 5.703], [9.398, 0.075, 3.09], [8.733, 8.047, 0.074], [5.862, 4.302, 9.642], [1.469, 9.925, 6.291], [5.86, 10.365, 4.68], [0.829, 8.15, 4.745], [0.305, 5.564, 3.736]]}}, "structure_relaxed_by_dft": {"cubic_cell_side_angstrom": 10.588, "positions_angstrom": {"Al": [[9.074, 5.626, 7.234], [9.148, 10.459, 7.792], [1.172, 7.364, 1.117], [7.751, 7.857, 6.229], [10.132, 7.143, 4.045], [6.42, 6.435, 3.744], [4.474, 7.326, 1.541], [2.962, 5.673, 6.781], [4.531, 5.58, 9.459], [2.601, 3.171, 9.047], [6.768, 2.212, 5.721], [0.185, 4.099, 4.724], [2.738, 0.244, 7.16], [6.02, 5.166, 6.682], [4.066, 5.421, 4.269], [3.133, 4.942, 1.235], [0.062, 4.615, 2.136], [2.636, 8.157, 8.969], [6.432, 4.852, 0.817], [10.557, 10.307, 1.838], [10.058, 8.018, 9.53], [2.867, 2.883, 6.421], [8.327, 0.909, 10.455], [4.445, 0.81, 4.369], [3.585, 0.349, 10.081], [2.931, 0.059, 2.254], [8.638, 6.701, 1.31], [8.796, 3.993, 10.064], [4.887, 2.94, 2.822], [5.758, 10.02, 6.418]], "Hf": [[0.161, 3.129, 7.552], [2.795, 8.595, 5.231], [5.939, 2.452, 8.649], [0.913, 2.301, 0.715], [0.164, 8.24, 6.752]], "La": [[8.098, 2.329, 2.652], [7.267, 9.412, 2.935], [6.278, 9.042, 9.747], [10.439, 0.83, 4.968]], "O": [[10.017, 0.782, 0.471], [5.906, 8.329, 1.3], [4.036, 9.553, 6.549], [3.515, 9.844, 0.849], [4.572, 5.675, 7.614], [1.197, 7.747, 9.986], [3.18, 6.648, 5.245], [7.834, 2.499, 9.865], [4.015, 1.415, 2.707], [7.365, 0.464, 1.238], [4.127, 7.419, 9.577], [1.958, 1.8, 7.707], [9.306, 4.339, 8.459], [8.999, 7.671, 2.838], [9.755, 1.414, 7.264], [3.287, 9.873, 3.798], [10.212, 3.212, 3.329], [8.02, 10.493, 9.089], [2.727, 6.693, 1.544], [9.702, 3.532, 0.953], [6.988, 7.782, 4.67], [7.272, 5.804, 2.338], [4.763, 6.861, 3.238], [6.649, 8.795, 7.275], [1.626, 3.998, 1.584], [0.818, 8.84, 1.89], [10.402, 9.405, 8.472], [4.908, 5.766, 0.76], [3.862, 4.358, 2.817], [1.978, 4.356, 7.577], [9.861, 6.956, 8.13], [5.79, 5.28, 4.919], [1.11, 2.85, 5.563], [3.45, 1.315, 5.746], [9.034, 9.455, 6.295], [6.27, 1.048, 6.984], [10.421, 6.152, 1.23], [3.133, 4.596, 10.05], [4.099, 2.88, 8.031], [3.431, 4.299, 5.538], [6.616, 3.523, 6.923], [1.341, 0.843, 2.205], [7.985, 5.408, 0.106], [5.638, 2.367, 4.331], [2.732, 1.855, 10.428], [5.23, 0.712, 9.558], [6.169, 3.343, 1.719], [8.273, 1.914, 4.9], [2.095, 7.417, 7.367], [9.884, 4.488, 6.146], [7.408, 6.206, 7.041], [2.847, 9.952, 8.786], [0.755, 3.095, 9.5], [9.383, 7.012, 5.697], [9.384, 0.058, 3.087], [8.724, 8.048, 0.074], [5.857, 4.303, 9.627], [1.465, 9.913, 6.287], [5.85, 10.352, 4.678], [0.834, 8.146, 4.737], [0.312, 5.563, 3.727]]}}, "run_times": ["melt and quench on the learned potential PET-MAD-S 1.6 (with VASP's single points, to correct its pressure), 6 runs (98 to 103 atoms): 2,824 to 9,657 s each on 4 vCPUs (AMD EPYC, Intel Xeon).", "r²SCAN+rVV10 relaxation in VASP, 6 runs (98 to 103 atoms): 341 to 886 s each on 16 vCPUs (AMD EPYC).", "r²SCAN response to a field in VASP, 4 runs (98 to 103 atoms): 774 to 2,911 s each on 16 vCPUs (AMD EPYC, Intel Xeon).", "r²SCAN+rVV10 force constants in VASP, 4 runs (98 to 103 atoms): 559 to 1,352 s each on 16 vCPUs (AMD EPYC).", "r²SCAN+rVV10 elastic constants in VASP, 6 runs (98 to 103 atoms): 927 to 2,532 s each on 16 vCPUs (AMD EPYC, Intel Xeon).", "HSE06 levels in VASP, 4 runs (98 to 103 atoms): 133 to 213 s each on 16 vCPUs (AMD EPYC, Intel Xeon).", "r²SCAN optical spectrum in VASP, 4 runs (98 to 103 atoms): 482 to 1,014 s each on 16 vCPUs (AMD EPYC, Intel Xeon)."]}